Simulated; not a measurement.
{"formula": "Bi4Si3O12", "space_group": "I-43d", "property": "relaxed structure and ground state", "method": {"name": "AM05", "program": "VASP 6.6.1", "in_general": "The crystal is relaxed with density functional theory in VASP, a plane-wave PAW code, using AM05, a GGA functional, with spin. DFT starts from a learned potential's guess (PET-MAD or PET-OMat) where that lies near the starting structure, and from the starting structure too where the guess goes far. A few collinear magnetic orders are tried wherever a moment survives, and the relaxation keeps the starting symmetry unless such an order lowers it. All this is at 0 K, for perfectly ordered crystals, without zero-point energy, spin–orbit coupling, a Hubbard U or long-range dispersion forces. VASP gives the energies, forces and stresses, and our own optimiser moves the atoms and the cell, with the stress corrected for the finite cutoff.", "caveats": ["Spin–orbit coupling, which is left out, may narrow this gap. In our tests on 266 insulators with bismuth, pooled over methods from PBE and r²SCAN to hybrids and G₀W₀, it took 0.45 eV off the gap in the median, and up to 1.7."]}, "structure": {"cell": {"a": 10.345}, "sites": [["Bi", "16c", 0.0846, 0.0846, 0.0846], ["Si", "12a", 0.375, 0, 0.25], ["O", "48e", 0.039, 0.1186, 0.6893]], "relaxed_in": "AM05", "starting_structure": "a measured one from the Crystallography Open Database", "before_relaxation": {"space_group": "I-43d", "cell": {"a": 10.287}, "sites": [["Bi", "16c", 0.0849, 0.0849, 0.0849], ["Si", "12a", 0.375, 0, 0.25], ["O", "48e", 0.0389, 0.119, 0.691]]}}, "values": {"volume_Å3_per_atom": 14.57, "density_g_per_cm3": 6.67, "band_gap_eV": 4.04, "least_direct_gap_eV": 4.1, "magnetic_order": "none"}, "measured": ["Measured at an unlisted temperature: a = 10.287 Å (Zeitschrift für Kristallographie 212, 48, 1997; COD 9011510). The relaxed volume is 1.7% larger. In the measured cell, the relaxed fractional coordinates put every atom within 0.02 Å of its measured place."], "notes_on_the_results": {"notes": ["Relaxed Bi₄Si₃O₁₂: space group I-43d, 38 atoms in the primitive cell, 14.57 Å³ per atom, 6.67 g/cm³", "Neighbours: Bi has 6 O (3 at 2.18 and 3 at 2.60 Å). Si has 4 O at 1.64 Å [SiO₄ tetrahedron, angles 107 to 114°]. O has 1 Si at 1.64 Å and 2 Bi at 2.18 and 2.60 Å. The shortest Bi–Si distance is 3.57 Å and Bi–Bi 3.84 Å.", "Elemental O couldn't be calculated in AM05, so there is no formation energy.", "Magnetism: no moments survive from a start with parallel spins.", "Band gap (AM05): 4.04 eV, indirect, from H to a point near k = (0.53, 0, 0). At their nearest, the two edges' k-points lie 0.28 Å⁻¹ apart. The least direct gap is 4.10 eV, at a point near k = (0.8, 0, 0). Spin–orbit coupling, which is left out, may narrow this gap. In our tests on 266 insulators with bismuth, pooled over methods from PBE and r²SCAN to hybrids and G₀W₀, it took 0.45 eV off the gap in the median, and up to 1.7. Here k is in the reciprocal axes of the conventional cell."]}, "run_times": {"this_calculation": ["The learned potential PET-MAD, first guess at the structure, which DFT may not use (38 atoms): 10 s on 4 vCPUs (AMD EPYC).", "VASP, AM05 single point, 2 runs (38 atoms): 84 s (2×2×2 k-mesh, spin-polarised, light settings) and 3.2 min (32 k-points) on 32 vCPUs (AMD EPYC).", "The learned potential PET-OMat, finite-difference Hessian to precondition DFT's relaxation (38 atoms): 7 s on 4 vCPUs (AMD EPYC).", "VASP, AM05 relaxation (38 atoms, 2×2×2 k-mesh, 3 steps): 2.1 min on 32 vCPUs (Intel Xeon).", "VASP, AM05 single point with band energies (38 atoms, 3×3×3 k-mesh, bands at 58 k-points): 11 min on 32 vCPUs (AMD EPYC).", "Together these used 9.3 vCPU-hours."]}}